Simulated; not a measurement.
{"formula": "MgCdTe2", "space_group": "Pmn2_1", "property": "point defect", "of": {"defect": "Cd vacancy"}, "method": {"name": "r²SCAN+rVV10 supercell at one k-point, searched from several starting structures in PBEsol, corrected for its size, and set against HSE06's band edges", "program": "VASP 6.6.1, with our DFT code for the band edges and the permittivity, and pydefect 0.10.1 for the correction", "known_error": "This sort of defect wasn't checked systematically, but donors' levels deeper than 0.1 eV were 0.4 eV from measured ones on average, and anion vacancies' 0.6 eV, and localised holes were up to 0.8 eV too deep; formation energies were 0.5 eV off for Schottky and Frenkel pairs, nearly all in halides, and a like calculation of neutral oxygen vacancies was 0.8 eV off."}, "notes": ["Charges from +4 to −2 were calculated, in a supercell of 48 atoms whose images lie 10.9 Å apart. There, at one mean-value k-point, away from Γ, VASP relaxed 49 defect structures with PBEsol, and then, with r²SCAN+rVV10, the best at each charge that the defect held. A relaxation stops, often at its first step in the second functional, once it is predicted to gain under 4 meV more in the first or 8 meV in the second, and that gain is counted. One that runs out of steps may have up to 50 meV left. The size correction (after Kumagai and Oba) uses a static permittivity of 8.4 to 8.8 by axis.", "The remaining notes are on the crystal's structure and ground state.", "The gap in r²SCAN+rVV10 is typically 20 to 30% too narrow, by our tests.", "With spin–orbit coupling a gap in r²SCAN+rVV10 is usually too narrow, so it needn't be nearer the real one than the gap without."], "caution": "Some of these results are doubtful; see the notes after them.", "structure": {"cell": {"a": 4.587, "b": 7.908, "c": 7.498}, "sites": [["Mg", "2a", 0, 0.0815, 0], ["Cd", "2a", 0, 0.4142, 0.4996], ["Te", "2a", 0, 0.0777, 0.372], ["Te", "2a", 0, 0.4134, 0.8768]], "relaxed_in": "r²SCAN+rVV10", "starting_structure": "a calculated one from the Alexandria database"}, "values": {"host_band_gap_eV": 2.35, "stable_charges": [2, -1, -2], "transition_levels": [{"charges": "+2/-1", "above_valence_band_eV": null, "below_conduction_band_eV": null}, {"charges": "-1/-2", "above_valence_band_eV": 1.13, "below_conduction_band_eV": 1.23, "kind": "hole localised at the defect"}], "formation_energy_with_fermi_level_at_valence_band_top_eV": {"+2": 1.5, "0": 2.29, "-1": 2.48, "-2": 3.61}, "formation_energy_with_fermi_level_in_mid_gap_eV": 1.25, "growth_for_these_energies": {"favours_the_defect": "most", "chemical_potentials_from_elements_at_0_K_eV": {"Cd": -0.94}, "in_equilibrium_with": ["solid CdTe from the Materials Project", "solid MgTe from the Materials Project", "solid MgTe₂ from the Materials Project"]}, "opposite_growth": {"chemical_potentials_from_elements_at_0_K_eV": {"Cd": 0.0}, "in_equilibrium_with": ["elemental Cd"], "adds_to_formation_energy_eV": 0.95}, "unpaired_electrons": {"+2": 0, "-1": 1, "-2": 0}, "capture_of_a_carrier": {"charge_before": -1, "captures": "electron", "zero_phonon_line_eV": 1.22, "relaxation_energy_eV": 0.33, "mean_phonon_energy_meV": 24, "huang_rhys_factor": 13.7, "classical_barrier_to_nonradiative_capture_eV": 0.6, "emission_peak_if_radiative_eV": 0.89, "emission_width_at_300_K_eV": 0.32}}, "ground_state": {"method": "r²SCAN+rVV10", "program": "our DFT code", "energy_above_hull_meV_per_atom": 3, "magnetic_order": "none"}, "notes_on_the_results": {"notes": ["Aligned by the mean electrostatic potential, HSE06's valence-band top lies 0.25 eV below r²SCAN+rVV10's, and its conduction-band bottom 0.11 eV above r²SCAN+rVV10's, whose gap is 2.00 eV with the supercell's settings. These values leave out spin–orbit coupling, which narrows the ground state's gap by 0.22 eV. Unless it is said below, a deep level stays put while those edges move, so its depth changes by that edge's shift.", "The level (+2/−1) isn't settled, since if the localised hole comes out too deep, it comes out too near the valence band. The crossing (+2/−2) doesn't depend on that, and lies 0.53 eV above the valence-band top. At the level (−1/−2) the hole is localised on a single Te (one with 3 Mg neighbours). Its energy is taken from the orbital that it empties, in the distorted cell with that orbital filled, since r²SCAN would spread it out, and moves with the valence-band top from r²SCAN to HSE06.", "At a charge of −2, its 4 nearest Te (at first 2.83 Å away) move about 0.25 Å inwards. At a charge of +2, one Te atom nearby moves 3.5 Å, into the empty site, and then has 3 Te at 2.92 to 2.97 Å. At a charge of −1 the defect has the localised hole. 70% of its orbital is on one Te. The Te's 3 bonds to Mg, of 2.73 Å, lengthen by 0.11 Å. The Te moves 0.36 Å relative to those neighbours.", "At a charge of 0 it or the atoms near it can rearrange, but the best such structure that was found misses being stable by 0.13 eV where it comes nearest: its 4 nearest Te (at first 2.83 Å away) move by 0.2 to 0.7 Å inwards, and two Te have formed a bond of 2.83 Å.", "These energies put the crystal 3 meV per atom above its competing phases of other formulas, which is within the functional's error, so it is taken as level with them, which narrows the chemical potentials' range or fixes them.", "At a charge of −1 the defect can capture an electron from the conduction-band bottom, which frees 1.22 eV. The atoms then move, by 5.3 amu^½ Å in mass-weighted distance, and give 0.33 eV to phonons, so the emission peaks at 0.89 eV. Of that relaxation, 0.07 eV is the correction for the cell's size, mostly for the ions' polarisation beyond it. The motion and its forces are only those within the cell. By the forces that set off that motion, the phonons' mean energy is 24 meV, and so the Huang–Rhys factor is 14. That makes the band 0.21 eV wide at half its height in the cold, and 0.32 eV at 300 K. The two states' parabolas cross 0.60 eV up, which is the classical barrier to capture without light. Any error in HSE06's gap passes into these energies. Stiff modes rule the phonons' mean energy, so the Huang–Rhys factor is a lower bound. In our tests in GaN, this method's emission peaks were 0.15 to 0.9 eV too low.", "At a charge of +4, +2 and 0 at least one starting structure didn't settle, or rearranged the whole cell, and is left out. At a charge of 0 or above, the vacancy's holes can bond the anions around it in many ways. So further starting structures brought those anions together, or moved one towards the empty site. The most promising new structures, if any, were also relaxed in r²SCAN+rVV10, and count where it finds them clearly lower. A still lower one isn't ruled out.", "These numbers aren't settled, and are only for information. Counted from the valence-band top, the runs put the level (+2/−1) at 0.33 eV.", "With the Fermi level less than 0.55 eV below the conduction-band bottom its energy is below zero, so it would form until it had pushed the Fermi level back.", "At a charge of +2 it has in effect become Te on Cd's site beside a vacancy of Te. No barrier to that change was calculated, so a plain vacancy may persist, with other levels. Only the nearest neighbours are listed, so longer bonds may be left out.", "Another form of this crystal is 1 meV per atom lower, so this one may be unstable to a distortion that this supercell can't hold."]}, "run_times": {"this_property": ["Our DFT code, r²SCAN single point, 2 runs (8 atoms): 7 s (45 k-points) and 14 s (144 k-points) on 4 vCPUs (AMD EPYC).", "Our DFT code, r²SCAN single point with band energies, 2 runs (8 atoms, 45 k-points): 6 s (bands at 4 k-points) and 11 s (bands at 48 k-points) on 4 vCPUs (AMD EPYC).", "Our DFT code, HSE06 single point with band energies (8 atoms, 45 k-points, bands at 2 k-points): 65 s on 16 vCPUs (AMD EPYC).", "Our DFT code, r²SCAN single point with band energies (8 atoms, 72 k-points, bands at 4 k-points): 13 s on 4 vCPUs (AMD EPYC).", "Our DFT code, r²SCAN DFPT Γ-point phonons, permittivity and Born charges with their ground state (8 atoms, 54 k-points, further k-points of its own for the field's response): 58 s on 16 vCPUs (AMD EPYC).", "pydefect, finite-size charge corrections, 51 runs: 2 to 3 s each on 4 vCPUs (AMD EPYC), summing to 2.1 min.", "Its runs, timed or not, include those on the perfect crystal, and any on an element, but not those behind its hull of competing phases."]}}